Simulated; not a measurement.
{"formula": "NiRh4CuAl2", "space_group": "P4/mmm", "property": "magnetocrystalline anisotropy and orbital moments", "method": {"name": "r²SCAN with spin–orbit coupling, in the projected form, by second variation, summed by tetrahedra", "program": "dft", "known_error": "On 20 ferromagnetic metals in our tests, given their measured structures and orders, it had the measured easy direction for 16 and the anisotropy constant within a factor of two for 10, but another order can reverse its sign. r²SCAN has no unique form for spins that can tilt. On 60 random magnets with small cells, in the DFT code but with smearing, older PAW data and coarser k-meshes, the spin–orbit part in its multicollinear form, which we trust less, differed from the projected form's by a median of 21%, and had the other sign for 6. In the projected form, second variation came within 10% of self-consistent runs for 56 of the 58 of those that had both."}, "notes": ["The anisotropy is for 0 K, and includes the dipolar energy. We haven't tested the orbital moments against measurements.", "The remaining notes are on the crystal's structure and ground state.", "r²SCAN can give a metal moments that are too large, or that the real one lacks, and can choose the wrong order."], "values": {"anisotropy_constant_MJ_per_m3": -0.39, "anisotropy_energy_meV_per_magnetic_atom": -0.25, "easy_plane_at_right_angles_to": "c", "direction_is_clear_of_the_k_point_error": true, "field_that_turns_it_out_of_the_plane_T": 3.7, "spin_magnetisation_T": 0.27, "orbital_moments_μB": {"spins along c": {"Ni": 0.085, "Rh": 0.02, "Cu": -0.002}, "spins along a": {"Ni": 0.09, "Rh": 0.021, "Cu": 0.002}}}, "structure": {"cell": {"a": 4.177, "c": 5.922}, "sites": [["Ni", "1a", 0, 0, 0], ["Rh", "4i", 0, 0.5, 0.2474], ["Cu", "1d", 0.5, 0.5, 0.5], ["Al", "1b", 0, 0, 0.5], ["Al", "1c", 0.5, 0.5, 0]], "relaxed_in": "r²SCAN", "starting_structure": "a calculated one from the Open Quantum Materials Database"}, "ground_state": {"method": "r²SCAN", "program": "dft", "energy_above_hull_meV_per_atom": 33, "magnetic_order": "ferromagnetic"}, "notes_on_the_results": {"notes": ["Spin–orbit coupling is added to the collinear state by second variation. In r²SCAN the spin moments within atomic spheres are Ni 1.18, Rh 0.34 μB. The magnetic atoms are taken to be those of Ni.", "The spins lie in the plane at right angles to c. Along c they cost 0.252 meV per magnetic atom more, so K = −0.390 MJ/m³, to within about 0.049 from the k-points and how they are summed.", "In meV per magnetic atom, the energy along a less that along c is made of −0.244 from spin–orbit coupling in second variation with smearing, −0.006 from removing the smearing and −0.001 from the dipolar fields between the atoms (without a sample's shape). Half the change in each element's spin–orbit energy is Ni +0.080, Rh −0.264, Cu −0.025, Al +0.002. That splits what two elements cause together equally between them, and would add up to the first part if second order were exact.", "Orbital moments are means over a site's atoms, projected on orthogonalised (Löwdin) atomic orbitals, in second variation, and positive where parallel to the atom's spin.", "As a magnet it has no easy axis, and so no magnetic hardness.", "The dipolar part is summed over the spin density of the run without spin–orbit coupling. It leaves out each atom's field on itself, taking an atom to be all the points that lie nearest to it.", "In its projected form, r²SCAN sees the spin density only along the direction that is being tested, so a tilt of the spins away from that direction has no exchange field.", "The finest k-mesh has 4,536 points. The directions' energies are summed on it by tetrahedra, which have no smearing but converge more slowly with the k-mesh. The density, the spin and orbital moments and the elements' shares have a Gaussian smearing of 0.1 eV. The PAW data and the cutoff, of 528 eV, are the defaults of the DFT code."]}, "run_times": {"this_property": ["r²SCAN single point (8 atoms, 567 k-points, spin-polarised): 18 s on 4 vCPUs (Intel Xeon).", "NumPy and SciPy, dipolar sum over the spin density: 3 s on 4 vCPUs (Intel Xeon).", "r²SCAN single point with force-theorem magnetic anisotropy, continued from the converged state (8 atoms, 567 k-points, 4,536-point k-mesh for the non-self-consistent bands, spin-polarised): 2.5 min on 4 vCPUs (Intel Xeon).", "Together these used 11 vCPU-minutes."]}}